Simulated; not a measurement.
{"formula": "Sc3Zn5", "space_group": "I4/mmm", "property": "surface energy and work function", "of": {"face": "(1 0 1)", "termination": "half a plane of Sc, with Zn at 0.50 Å and Sc at 1.12 Å beneath it as cut"}, "method": {"name": "r²SCAN on a slab", "program": "dft", "known_error": "In our r²SCAN tests, work functions were 0.2 eV too low on average and up to 0.7 (37 faces of 16 crystals), and five elements' mean surface energies within 21% of measurement; compounds' are untested."}, "notes": ["The surface stress is rough: in our test on one face of a metal, it went from 0.8 to 1.9 N/m with the mesh and the thickness.", "The cut leaves half of one plane on each side, and a face that ends in a whole plane can have very different values.", "The slab is bare and stoichiometric. A learned potential (PET-OMat) chose its cut and starting positions, from which r²SCAN relaxed it. A reconstruction may have been missed, and no other thickness was tried."], "values": {"surface_energy_J_per_m2": 1.5, "work_function_eV": 3.31, "tensile_surface_stress_averaged_over_directions_N_per_m": 2.1, "outer_atoms_move_out_from_slab_middle_A": {"Sc": -0.15}}, "structure": {"cell": {"a": 4.517, "c": 13.344}, "sites": [["Sc", "2a", 0, 0, 0], ["Sc", "4e", 0, 0, 0.2624], ["Zn", "2b", 0, 0, 0.5], ["Zn", "8g", 0, 0.5, 0.1164]], "relaxed_in": "r²SCAN", "starting_structure": "a calculated one from the Alexandria database", "slab": {"atoms": 48, "thickness_A": 12.8, "surface_cell": {"a": 4.52, "b": 14.09, "gamma": 90.0}}}, "ground_state": {"method": "r²SCAN", "program": "dft", "energy_above_hull_meV_per_atom": 46, "magnetic_order": "none"}, "notes_on_the_results": {"notes": ["The cut breaks 31.4 Sc–Zn (2.74 to 3.19 Å), 22.0 Zn–Zn (2.74 to 3.19 Å) and 9.4 Sc–Sc (3.21 to 3.50 Å) bonds per nm², for the two new faces together.", "Another cut of this face gives 1.52 J/m², as the mean of its two sides.", "Another cut of this face gives 1.51 J/m²."]}, "run_times": {"this_property": ["The learned potential PET-OMat, first guess at the structure, which DFT may not use (8 atoms): 13 s on 4 vCPUs (AMD EPYC).", "The learned potential PET-OMat, screening and relaxations of candidate slabs, 4 runs (at most 112 atoms): from 32 s (1 face) to 3.0 min (14 faces) on 16 vCPUs, summing to 5.2 min.", "r²SCAN relaxation in a fixed cell, 5 runs (cell with vacuum): from 9 s (16 atoms, 64 k-points, 4 steps) to 2.1 min (48 atoms, 24 k-points, 5 steps) on 16 vCPUs, summing to 5.1 min.", "r²SCAN single point, 8 runs: from 19 s (16 atoms, 768 k-points) to 2.9 min (48 atoms, 48 k-points, cell with vacuum) on 16 vCPUs, summing to 10 min.", "r²SCAN single point, 2 runs: 46 s (8 atoms, 1,440 k-points) and 1.7 min (16 atoms, 144 k-points, cell with vacuum) on 4 vCPUs (Intel Xeon).", "Together these used 5.6 vCPU-hours.", "These runs were for 5 cuts of its faces together."]}}